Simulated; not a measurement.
{"formula": "Ti3RuTe6", "space_group": "R-3", "property": "magnetic moments under pressure", "method": {"name": "r²SCAN, from cells of slightly less and more volume with the shape and atoms relaxed, at 0 K", "program": "dft", "known_error": "In our tests of r²SCAN on three strongly magnetic metals, the net moment's fall with pressure was within 12% of the measured one in two of them, but three times too small in YFe₂, and in 29 crystals whose d ln m/d ln V was 1 or more, another meta-GGA found no magnetic order in half, and typically differed by a factor of two in the rest."}, "notes": ["The values leave out spin–orbit coupling.", "The remaining notes are on the crystal's structure and ground state.", "r²SCAN can give a metal moments that are too large, or that the real one lacks, and can choose the wrong order."], "values": {"log_moment_slope_with_log_volume": 4.41, "hydrostatic_bulk_modulus_GPa": 53.9}, "structure": {"cell": {"a": 6.7, "c": 18.87}, "sites": [["Ti", "3a", 0, 0, 0], ["Ti", "6c", 0, 0, 0.3349], ["Ru", "3b", 0, 0, 0.5], ["Te", "18f", 0.0002, 0.3372, 0.4216]], "relaxed_in": "r²SCAN", "starting_structure": "a calculated one from the Open Quantum Materials Database"}, "ground_state": {"method": "r²SCAN", "program": "dft", "energy_above_hull_meV_per_atom": 65, "magnetic_order": "ferromagnetic"}, "notes_on_the_results": {"notes": ["With 2% less and more volume (steps of 0.02 in ln V), and the shape and atoms relaxed, in the same magnetic order, the pressure changes by +1.10 and −1.05 GPa, which is a bulk modulus of 53.9 GPa. Each 1% of volume changes a by 0.38% and c by 0.24%.", "The integral of the spin density's size, which is 0.28 μB per atom, changes by −10.81% when squeezed and by +6.82% when stretched, so d ln m/d ln V is 4.41. The net moment changes by −0.167 and +0.098 μB per formula unit."]}, "run_times": {"this_property": ["r²SCAN relaxation in a fixed cell, 5 runs (10 atoms, 432 k-points, spin-polarised): from 37 s (2 steps) to 73 s (4 steps) on 16 vCPUs (Intel Xeon), summing to 4.3 min."]}}